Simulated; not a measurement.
{"formula": "ZrCrCo4", "space_group": "F-43m", "property": "relaxed structure and formation energy", "method": {"name": "r²SCAN", "program": "dft", "known_error": "On magnetic metals in our tests, it missed measured formation enthalpies by 0.08 eV per atom and volumes by 2% on average. Its competing phases and elements may have used any of our builds. Put on one zero, their energies agreed within 0.13 meV per atom in nine of ten, but about one magnetic run in fifty ended in another state."}, "notes": ["A learned potential took the relaxation's first steps, and DFT finished it. No distortion of lower symmetry was looked for, except any that an order of spins or orbitals brings, so the crystal may be unstable against one.", "The hull is built from a list of measured and predicted phases of these elements, in the same method. Most of those were relaxed by a learned potential and then loosely by DFT, which in a few left the potential's cell as it was.", "In our tests the cohesive energies of 22 transition metals missed by 0.4 eV per atom on average, and a compound carries its elements' errors in proportion.", "The states at the Fermi level are averaged over about 0.1 eV.", "Our list of phases has no other structure of this formula, so none was compared.", "r²SCAN puts the magnetic metals Cr, Fe and Co too low in energy beside many of their compounds, so one that has been made can seem unstable, most of all where that element is among its competing phases. In our tests, the formation energies of CoSb, Co₂P, Zr₂Co, HfCo₂, FeGe, FeSi and Cr₃Si lay about 0.1 to 0.2 eV per atom above measured ones, but those of Pt's alloys with Cr or Fe (CrPt₃, FePt, FePt₃ and Fe₃Pt) lay about as far below.", "r²SCAN can give a metal moments that are too large, or that the real one lacks, and can choose the wrong order."], "values": {"formation_energy_eV_per_atom": -0.106, "energy_above_hull_meV_per_atom": 51, "cohesive_energy_eV_per_atom": 4.79, "band_gap_eV": 0.0, "states_at_fermi_level_per_eV_per_atom": 1.19, "unenhanced_sommerfeld_coefficient_mJ_per_K2_per_mol_of_atoms": 2.81, "density_g_per_cm3": 7.97, "volume_Å3_per_atom": 13.17, "magnetic_order": "ferromagnetic", "kind_of_order_is_decided_in_this_method": true, "net_moment_μB_per_formula_unit": 9.85, "dimensions_of_bonding": 3, "is_polar": false, "nearest_neighbours_Å": {"Co–Co": 2.4, "Cr–Co": 2.82, "Zr–Co": 2.82}, "neighbours": {"Zr": "12 Co at 2.82 Å and 4 Cr at 2.95 Å", "Cr": "12 Co at 2.82 Å and 4 Zr at 2.95 Å", "Co": "6 Co (3 at 2.40 and 3 at 2.41 Å), 3 Cr at 2.82 Å and 3 Zr at 2.82 Å [icosahedron]"}, "lowest_mixture_of_other_formulas": [{"formula": "Zr6Co23", "space_group": "Fm-3m", "share_of_atoms": 0.806, "formation_energy_eV_per_atom": -0.195, "structure_is_from": "the Materials Project"}, {"formula": "Cr", "share_of_atoms": 0.167}, {"formula": "Co", "share_of_atoms": 0.028}], "energy_above_that_mixture_meV_per_atom": 51}, "structure": {"cell": {"a": 6.811}, "sites": [["Zr", "4a", 0, 0, 0], ["Cr", "4c", 0.25, 0.25, 0.25], ["Co", "16e", 0.6248, 0.6248, 0.6248]], "relaxed_in": "r²SCAN", "before_relaxation": {"source": "a calculated one from the Alexandria database", "space_group": "F-43m", "cell": {"a": 6.805}, "sites": [["Zr", "4a", 0, 0, 0], ["Cr", "4c", 0.25, 0.25, 0.25], ["Co", "16e", 0.6244, 0.6244, 0.6244]]}}, "notes_on_the_results": {"notes": ["The formation energy is relative to ω-Zr (lower in r²SCAN than its usual form), antiferromagnetic bcc Cr and ferromagnetic fcc Co (lower in r²SCAN than its usual form)."]}, "run_times": {"relaxation_and_ground_state": ["The learned potential PET-OMat, first guess at the structure, which DFT may not use (6 atoms): 7 s on 4 vCPUs (AMD EPYC).", "r²SCAN single point, 10 runs (spin-polarised): from 9 s (6 atoms, 5×5×5 k-mesh) to 43 s (6 atoms, 8×8×8 k-mesh, light settings) on 4 vCPUs (AMD EPYC), summing to 3.3 min.", "r²SCAN single point, 3 runs (12 atoms, spin-polarised): from 16 s (576 k-points) to 24 s (256 k-points, light settings) on 16 vCPUs (AMD EPYC), summing to 60 s.", "r²SCAN relaxation (6 atoms, 8×8×8 k-mesh, spin-polarised, 5 steps): 14 s on 4 vCPUs (AMD EPYC).", "r²SCAN relaxation, 2 runs (12 atoms, 256 k-points, spin-polarised): 28 s (6 steps) and 32 s (7 steps) on 16 vCPUs.", "r²SCAN single point with band energies (6 atoms, 10×10×10 k-mesh, bands at 108 k-points, spin-polarised): 34 s on 4 vCPUs (Intel Xeon).", "Together these used 49 vCPU-minutes."]}}